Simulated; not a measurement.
{"material": "amorphous SiO₂/largely crystalline HfO₂ with an oxide layer of Ca, at 3.6×10¹⁴ cations/cm²", "family": "thinner and thicker dipole layers between amorphous silica and largely crystalline hafnia", "design": {"dopant": "Ca", "codopant": null, "share": 50, "cations": 4}, "added_cations_1e14_per_cm2": {"Ca": 3.63}, "method": "Learned potentials made this structure. NEP89 quenched the two films, and PET-MAD relaxed them, and then, with every mass set to 25 u, melted the middle of the stack at 5000 K, held it at 3200 K for 4.5 ps, cooled it to 1400 K in 9 ps and then to 100 K, and relaxed it. r²SCAN at 500 eV (PAW, Γ point, dipole correction) then relaxed it for up to 12 steps, towards 0.12 eV/Å. Atoms tagged 0 stayed where the potentials put them, and those tagged 2 moved as one body. The undoped stacks' and crystalline oxides' values were calculated beforehand in the DFT code, with the same PAW files. A threshold shift is the vacuum step of a blank, which is the same stack with a layer of HfO₂, less this stack's. The blank's layer has as many cations as this one. What HSE06 adds to the blank is taken from a blank with eight. No cell was tested for whether bonds still join the silica to the hafnia.", "check_against_measurements": "At this dose the method failed its check. With La, Al and Y, mean shifts from the blank were 0.165 V off, where predicting no shift gives 0.166, though the three came out in the measured order. From the stack with no layer, which wasn't the check's zero, they were 0.05 V off. The measured values were interpolated or scaled from other doses, and the other elements and quantities are unchecked at this one. No measured shift was compared for Ca.", "limits": "There is no silicon channel, gate metal or fixed charge, and the layer was put at the interface by hand. The potentials have no explicit long-range electrostatics. PET-MAD's energies favour large dipoles more than r²SCAN's do, so it probably exaggerates differences between layers. The slab's free faces can set its gap. The melt's height is fixed by an assumed volume for each oxide, which the added thickness mostly repeats.", "note": "This is one small glass. Its step scatters from glass to glass by 0.6 to 1.2 V, depending on the layer, so only the mean of many is a prediction. A state's shares are as the DFT code divides it among the atoms, and another division would give other shares.", "zero_of_the_shifts": "The blank only adds HfO₂ to HfO₂, which should shift nothing, yet its vacuum step lies 0.21 ± 0.05 V from that of the stack with no layer, for an unknown cause. So the zero of these shifts is unsure by about that much, and those from the blank were mostly more negative than the measured ones.", "threshold_shift_of_all_cells_V": {"mean": -0.455, "standard_error": 0.08, "cells": 128, "mean_from_the_stack_with_no_layer": -0.241}, "r2SCAN": {"vacuum_step_hafnia_less_silica_eV": -1.094, "slab_gap_eV": 4.121, "highest_filled_state_shares": {"O": 0.94, "Si": 0.05, "Hf": 0.0, "Ca": 0.01}, "lowest_empty_state_shares": {"O": 0.4, "Si": 0.0, "Hf": 0.6, "Ca": 0.0}, "threshold_shift_V": -0.438, "largest_force_left_eV_per_angstrom": 0.086, "dopants": {"Ca": {"effective_coordination_number": 4.99, "oxygen_bond_angstrom": 2.368, "share_of_its_oxygens_on_Si": 0.59, "share_of_its_oxygens_on_Hf": 0.71}}, "Si_O_Si_bridges": 43, "oxygens_on_one_Si": 10, "O_O_bonds": 0}, "structure_from_the_learned_potentials": {"cell_angstrom": [10.5, 10.5, 28.0], "elements": "O O O O O O Si O Si Si Si O O O O O Si Si Si O O O O O O Si Si Si O O O Si O O O O Si O O O O Si O O O O Si Si O O Si Si O O Si O O O O O Si Si Si Si O O O Si O O O Si O O Hf O O Hf Hf Hf O O O Hf O O O O Hf O O O Hf O O Hf O O O O Hf O Hf O O Hf O O O O O O Hf Hf Hf O Hf Hf O O O Hf Hf O Hf O O O Hf O Hf O O O O O O O O Hf Hf O O Hf O O O Ca Ca Ca Ca O", "tags": "01000110010010111010110110011101111010000110111101110000110000011010101022221112112112212212212122211122122221112211111112221112121121212122221111111111", "positions_angstrom": [[2.609, 7.785, 8.488], [5.747, 4.596, 12.707], [5.663, 5.964, 8.705], [4.306, 8.141, 6.54], [8.296, 1.01, 6.377], [5.438, 9.526, 13.592], [0.676, 1.104, 12.276], [8.242, 5.737, 7.7], [5.286, 4.387, 8.639], [10.444, 4.074, 12.123], [10.488, 8.053, 6.654], [6.395, 3.799, 7.63], [3.676, 3.028, 11.922], [2.153, 3.563, 5.92], [5.286, 3.917, 10.171], [1.083, 9.661, 9.755], [2.074, 5.863, 11.138], [8.825, 5.439, 6.214], [1.305, 8.108, 9.357], [3.838, 4.085, 7.977], [4.189, 1.231, 9.959], [3.639, 5.676, 11.512], [0.274, 1.742, 6.21], [9.077, 4.353, 12.935], [7.729, 0.214, 13.337], [6.728, 1.001, 6.707], [0.624, 3.317, 6.454], [5.317, 8.678, 15.024], [7.744, 6.964, 9.957], [10.213, 0.98, 10.99], [6.477, 1.127, 8.335], [5.504, 0.389, 9.503], [1.155, 5.155, 12.298], [6.174, 0.082, 11.0], [7.593, 5.091, 14.876], [6.797, 8.0, 7.724], [1.02, 3.727, 9.532], [1.538, 8.068, 6.136], [9.853, 0.628, 8.404], [2.889, 5.972, 6.465], [6.051, 10.086, 6.283], [8.455, 7.988, 11.021], [1.936, 2.466, 9.946], [4.785, 4.361, 5.56], [2.263, 0.84, 11.927], [1.859, 5.08, 9.741], [3.084, 1.877, 10.927], [10.124, 10.382, 9.809], [9.567, 6.902, 5.916], [10.228, 3.815, 10.538], [6.628, 9.904, 12.473], [8.936, 4.178, 14.617], [9.976, 4.324, 5.884], [4.895, 9.647, 8.604], [7.15, 6.618, 8.517], [6.222, 2.207, 5.723], [8.988, 9.306, 10.223], [1.555, 7.364, 10.794], [7.487, 4.775, 5.451], [0.604, 3.731, 8.008], [3.409, 4.463, 6.443], [5.507, 8.925, 7.286], [6.265, 3.812, 6.009], [4.628, 4.353, 11.616], [9.292, 7.123, 12.017], [0.049, 7.833, 8.306], [0.561, 2.675, 12.794], [2.859, 7.511, 6.904], [9.048, 7.43, 16.623], [9.984, 9.557, 6.305], [1.961, 9.939, 16.819], [9.77, 0.587, 6.797], [8.885, 3.647, 20.535], [1.892, 8.898, 20.542], [7.136, 10.311, 21.02], [3.636, 1.252, 22.549], [0.176, 4.937, 18.883], [3.841, 0.863, 16.81], [1.786, 3.657, 18.486], [5.387, 2.399, 22.123], [0.308, 1.635, 15.518], [5.424, 5.313, 16.838], [3.641, 8.943, 22.5], [0.487, 0.845, 17.319], [3.824, 7.57, 18.065], [1.888, 6.176, 20.732], [7.138, 6.502, 22.544], [10.357, 4.711, 15.168], [7.137, 5.061, 21.019], [1.888, 3.648, 20.538], [3.246, 1.055, 15.006], [5.39, 3.645, 20.536], [3.637, 10.311, 21.024], [7.007, 7.641, 18.122], [8.887, 8.896, 20.538], [7.297, 6.279, 16.666], [0.139, 6.502, 22.547], [5.386, 0.924, 20.735], [7.138, 1.253, 22.545], [7.1, 2.499, 18.236], [0.077, 6.065, 17.083], [3.541, 4.867, 14.858], [8.886, 2.399, 22.12], [3.639, 3.694, 22.494], [1.689, 7.285, 16.532], [1.89, 7.647, 22.124], [1.888, 0.926, 20.734], [0.137, 1.254, 22.547], [3.639, 6.5, 22.545], [6.481, 7.562, 15.187], [0.156, 7.601, 18.526], [3.623, 4.488, 18.912], [0.137, 10.313, 21.023], [3.638, 5.061, 21.019], [8.89, 8.845, 18.213], [8.436, 2.638, 14.879], [5.514, 3.8, 18.349], [3.454, 6.199, 16.257], [8.784, 4.908, 17.092], [9.21, 10.3, 16.566], [4.857, 2.554, 16.862], [5.388, 7.648, 22.12], [1.888, 2.399, 22.122], [0.137, 8.944, 22.498], [5.456, 8.912, 18.437], [5.261, 9.687, 16.393], [7.103, 4.972, 18.94], [8.887, 0.923, 20.732], [1.997, 8.526, 18.265], [5.386, 8.896, 20.536], [9.143, 0.77, 14.746], [3.862, 7.93, 15.034], [5.388, 6.173, 20.73], [10.408, 2.451, 18.355], [7.135, 8.944, 22.495], [2.287, 1.927, 17.63], [7.138, 3.695, 22.497], [0.198, 0.101, 13.45], [0.134, 3.695, 22.494], [0.137, 5.063, 21.02], [8.888, 7.648, 22.124], [8.888, 6.175, 20.733], [0.078, 10.076, 18.873], [8.686, 3.527, 18.507], [1.869, 4.819, 16.883], [7.176, 9.998, 18.887], [7.141, 8.443, 11.961], [7.368, 6.238, 12.945], [1.807, 3.368, 14.9], [5.494, 3.8, 14.854], [2.222, 9.674, 14.495], [3.769, 10.15, 18.784]]}, "structure_after_r2SCAN": {"cell_angstrom": [10.5, 10.5, 28.0], "elements": "O O O O O O Si O Si Si Si O O O O O Si Si Si O O O O O O Si Si Si O O O Si O O O O Si O O O O Si O O O O Si Si O O Si Si O O Si O O O O O Si Si Si Si O O O Si O O O Si O O Hf O O Hf Hf Hf O O O Hf O O O O Hf O O O Hf O O Hf O O O O Hf O Hf O O Hf O O O O O O Hf Hf Hf O Hf Hf O O O Hf Hf O Hf O O O Hf O Hf O O O O O O O O Hf Hf O O Hf O O O Ca Ca Ca Ca O", "tags": "01000110010010111010110110011101111010000110111101110000110000011010101022221112112112212212212122211122122221112211111112221112121121212122221111111111", "positions_angstrom": [[2.609, 7.785, 8.488], [5.792, 4.635, 12.598], [5.663, 5.964, 8.705], [4.306, 8.141, 6.54], [8.296, 1.01, 6.377], [5.46, 9.656, 13.422], [0.676, 1.145, 12.208], [8.242, 5.737, 7.7], [5.286, 4.387, 8.639], [10.421, 4.125, 12.045], [10.488, 8.053, 6.654], [6.395, 3.799, 7.63], [3.673, 3.052, 11.912], [2.153, 3.563, 5.92], [5.28, 3.88, 10.148], [1.103, 9.679, 9.735], [2.089, 5.893, 11.095], [8.825, 5.439, 6.214], [1.307, 8.123, 9.35], [3.838, 4.085, 7.977], [4.173, 1.245, 9.924], [3.656, 5.694, 11.449], [0.274, 1.742, 6.21], [9.026, 4.394, 12.79], [7.78, 0.328, 13.196], [6.728, 1.001, 6.707], [0.624, 3.317, 6.454], [5.36, 8.782, 14.821], [7.736, 6.962, 9.961], [10.202, 1.013, 10.939], [6.477, 1.127, 8.335], [5.491, 0.411, 9.47], [1.171, 5.163, 12.24], [6.218, 0.151, 10.915], [7.611, 5.23, 14.708], [6.797, 8.0, 7.724], [1.032, 3.777, 9.513], [1.538, 8.068, 6.136], [9.853, 0.628, 8.404], [2.889, 5.972, 6.465], [6.051, 10.086, 6.283], [8.491, 8.021, 10.967], [1.948, 2.524, 9.937], [4.785, 4.361, 5.56], [2.258, 0.859, 11.868], [1.862, 5.138, 9.687], [3.09, 1.907, 10.9], [10.142, 10.392, 9.79], [9.567, 6.902, 5.916], [10.215, 3.882, 10.464], [6.683, 9.994, 12.361], [8.942, 4.297, 14.484], [9.976, 4.324, 5.884], [4.895, 9.647, 8.604], [7.15, 6.618, 8.517], [6.222, 2.207, 5.723], [8.997, 9.318, 10.142], [1.574, 7.399, 10.79], [7.487, 4.775, 5.451], [0.604, 3.731, 8.008], [3.409, 4.463, 6.443], [5.507, 8.925, 7.286], [6.265, 3.812, 6.009], [4.628, 4.367, 11.572], [9.356, 7.173, 11.946], [0.049, 7.833, 8.306], [0.533, 2.715, 12.693], [2.859, 7.511, 6.904], [9.088, 7.585, 16.395], [9.984, 9.557, 6.305], [2.029, 10.102, 16.565], [9.77, 0.587, 6.797], [8.954, 3.836, 20.248], [1.961, 9.088, 20.255], [7.204, 10.501, 20.734], [3.704, 1.442, 22.263], [0.251, 5.118, 18.603], [3.885, 1.0, 16.542], [1.849, 3.83, 18.207], [5.456, 2.588, 21.836], [0.322, 1.823, 15.311], [5.47, 5.45, 16.594], [3.709, 9.133, 22.214], [0.576, 1.02, 17.086], [3.894, 7.732, 17.811], [1.957, 6.366, 20.446], [7.207, 6.692, 22.258], [10.403, 4.842, 14.901], [7.205, 5.251, 20.732], [1.956, 3.838, 20.251], [3.283, 1.182, 14.752], [5.459, 3.834, 20.25], [3.705, 10.5, 20.737], [7.061, 7.812, 17.904], [8.955, 9.085, 20.252], [7.358, 6.409, 16.498], [0.207, 6.692, 22.26], [5.454, 1.114, 20.448], [7.206, 1.443, 22.258], [7.172, 2.673, 17.982], [0.146, 6.253, 16.818], [3.629, 4.988, 14.621], [8.955, 2.589, 21.834], [3.707, 3.883, 22.208], [1.759, 7.45, 16.274], [1.958, 7.837, 21.838], [1.956, 1.115, 20.447], [0.205, 1.443, 22.261], [3.708, 6.69, 22.259], [6.537, 7.692, 14.994], [0.228, 7.768, 18.265], [3.682, 4.685, 18.617], [0.206, 10.502, 20.736], [3.706, 5.251, 20.732], [8.943, 9.019, 17.967], [8.413, 2.776, 14.796], [5.574, 3.957, 18.092], [3.516, 6.303, 16.027], [8.88, 5.048, 16.813], [9.256, 10.448, 16.375], [4.92, 2.677, 16.643], [5.457, 7.838, 21.834], [1.956, 2.588, 21.836], [0.205, 9.134, 22.212], [5.518, 9.075, 18.174], [5.297, 9.821, 16.149], [7.176, 5.16, 18.628], [8.956, 1.112, 20.446], [2.062, 8.685, 18.007], [5.454, 9.086, 20.249], [9.164, 0.915, 14.61], [3.92, 8.021, 14.806], [5.457, 6.363, 20.444], [10.49, 2.62, 18.12], [7.203, 9.134, 22.208], [2.354, 2.097, 17.36], [7.206, 3.885, 22.21], [0.215, 0.139, 13.374], [0.203, 3.885, 22.207], [0.206, 5.253, 20.733], [8.956, 7.838, 21.837], [8.957, 6.364, 20.446], [0.158, 10.24, 18.609], [8.766, 3.68, 18.231], [1.916, 4.969, 16.592], [7.235, 10.182, 18.605], [7.197, 8.52, 11.897], [7.353, 6.298, 12.788], [1.879, 3.513, 14.644], [5.576, 3.877, 14.704], [2.268, 9.725, 14.283], [3.83, 10.326, 18.516]]}, "run_times": ["melt and quench of 2 cells with the learned potential PET-MAD, 64 runs (152 atoms): 1,801 to 5,402 s each on 4 vCPUs (AMD EPYC, Intel Xeon).", "r²SCAN relaxation, 128 runs (152 atoms): 85 to 883 s each on 16 vCPUs (AMD EPYC, Intel Xeon).", "HSE06 single point, 4 runs (152 atoms): 352 to 643 s each on 16 vCPUs (AMD EPYC, Intel Xeon)."]}